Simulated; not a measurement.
{"property": "how strain changes a hop's barrier", "host": "wurtzite ZnO", "formula": "ZnO", "defect": "Be on a site of Zn paired with a vacancy of Zn", "symbol": "Be_Zn–v_Zn", "method": "Plane-wave PAW DFT, in a supercell of 140 sites with one k-point away from Γ, Gaussian smearing of 0.01 eV and no symmetry, at 0 K and without vibrations, dispersion or spin–orbit coupling. The starts are the lowest form and the highest saddle of the lowest path for long-range travel that a search with elastic bands had found in r²SCAN, without strain and with an older build. That path keeps the vacancy within 4.6 Å of the guest. r²SCAN relaxed the atoms to 0.005 eV/Å without strain, and to 0.01 at each strain of the series. The saddle, to twice those forces, came from a minimum-mode search that tested its curvature and order once but not its ends, and was mostly followed by relaxations across that mode and our own Newton steps along it. HSE06 and PBEsol each moved the atoms again, without strain. Each method has its own lattice and elastic constants, and its cutoff's middle is 570 eV in r²SCAN, 510 eV in HSE06 and 510 eV in PBEsol. Each relaxed cell was searched for lower electronic states. A strained one starts from the unstrained structure and magnetic order, so another form may come lower under strain. Dipoles come from the stress less the perfect supercell's, averaged over the defect's own symmetry. Charged formation energies have Kumagai and Oba's correction, with r²SCAN's static permittivity and its slope in the strain. Their dipoles take the band edge's own slope, in place of the program's estimated offset. A barrier is a plain difference of energies.", "known_error": "This kind missed its check against measurements. The main methods missed five measured migration volumes, all small, by 93% of their mean size on average. Only one was in a host with a gap, germanium, where r²SCAN has the right sign but over twice the size. No saddle's anisotropy was checked. A migration volume can depend on the supercell's size, mostly in oxides and Ge. In r²SCAN a larger supercell changed 13 of 77 migration volumes by over 10% and 0.5 Å³, with a median of 19% among those. Ten of them were among the 32 in oxides, and two among the five in Ge.", "definitions": "Strain and stress are positive in tension. The conventional cell's a lies along x and its b in the plane of x and y, and tensors are listed as xx, yy, zz, yz, xz and xy. The elastic dipole is minus the formation energy's slope in the strain, with the atoms' chemical potentials fixed. The relaxation volume is that energy's slope in the pressure, where 1 Å³ is 6.24 meV/GPa. It's the crystal's change of volume at a fixed number of sites. An atom's listed neighbours are only its nearest, and may leave out bonds that are over about a tenth longer. So these volumes and the series leave out the new site that a vacancy's atom may take elsewhere, which its formation volume and enthalpy would include. A charged defect's values depend on where its electrons go, and have the Fermi level tied to the valence band's top unless they name the conduction band. Where a strain splits either edge, dipoles and slopes take its mean. The barrier is the saddle's energy over the lowest form's, which needn't lie beside it, and leaves out the defect's formation. The migration dipole is the saddle's less the mean over the lowest form's orientations, and a positive migration volume means that pressure raises the barrier. Under biaxial strain the crystal is a film on the named plane with a free face, and under uniaxial stress a bar along the named direction with free sides, both by linear elasticity. Slopes are for the printed orientation under each equivalent plane or direction. The series takes at each sign the one that lowers the energy most, as if the defect could turn, and does so for the form and the saddle separately, so it gives the easiest copy of this hop, which needn't be enough for long-range travel. The barrier's slopes hold only while a strain splits the lowest form's orientations by less than kT.", "notes": ["Another form lay within 0.15 eV of the lowest, and could fall below it under strain.", "This charge needn't be the stable one at a given Fermi level."], "host_crystal": {"space_group": "P6_3mc", "a_b_c_Å": {"r²SCAN": [3.236, 3.236, 5.211], "HSE06": [3.249, 3.249, 5.221], "PBEsol": [3.23, 3.23, 5.213]}, "volume_per_atom_Å3": {"r²SCAN": 11.81, "HSE06": 11.94, "PBEsol": 11.77}, "bulk_modulus_GPa": {"r²SCAN": 150, "HSE06": 145, "PBEsol": 145}, "elastic_constants_in_r²SCAN_GPa": {"C11": 210, "C12": 130, "C13": 113, "C33": 222, "C44": 38, "C66": 40}, "band_gap_eV": {"r²SCAN": 1.26, "HSE06": 2.52, "PBEsol": 0.72}, "gap_under_pressure_meV_per_GPa": {"r²SCAN": 10.3, "HSE06": 16.1, "PBEsol": 9.9}}, "lowest_form": {"charge": -2, "net_spin_μB": 0, "structure_in_r²SCAN": {"point_group_within_0.1_Å": "1", "in_words": "One Be has 4 O at 1.59 to 1.73 Å, and lies on a site of Zn, which in the perfect crystal has 4 neighbours at a mean 1.97 Å. A site of Zn, which in the perfect crystal has 4 neighbours at a mean 1.97 Å, is empty, with 2 O at 2.16 to 2.17 Å and 2 O at 2.32 to 2.37 Å from its middle. The host's other largest moves are O by 0.45 Å and O by 0.39 Å.", "nearest_atoms_Å": ["Be -1.63 -0.02 0.00", "O -0.43 -0.88 -0.58", "O -1.64 0.01 1.72", "O -3.10 -0.78 -0.53", "O -1.64 1.63 -0.54", "O 1.65 2.07 -0.67", "O 3.42 -1.02 -0.68", "O 1.64 0.03 2.37"]}, "Bader_charges_and_volumes_in_r²SCAN": "Be +1.76 e and 1.5 Å³; the perfect host's O -1.29 e and 13.1 Å³; the perfect host's Zn +1.29 e and 10.5 Å³", "elastic_dipole_eV": {"r²SCAN": [-9.5, -12.6, -12.3, 0.0, -0.1, 0.1], "HSE06": [-7.6, -10.9, -10.2, 0.0, -0.1, 0.1], "PBEsol": [-9.1, -12.0, -11.6, 0.0, 0.0, 0.1]}, "relaxation_volume_Å3": {"r²SCAN": -12.2, "HSE06": -10.6, "PBEsol": -12.0}, "relaxation_volume_with_the_Fermi_level_at_the_conduction_band_Å3": {"r²SCAN": -15.5, "HSE06": -15.7, "PBEsol": -15.2}}, "saddle": {"charge": -2, "net_spin_μB": 0, "structure_in_r²SCAN": {"point_group_within_0.1_Å": "m", "in_words": "One Be lies between the sites, with 2 O at 1.46 to 1.52 Å. A site of Zn, which in the perfect crystal has 4 neighbours at a mean 1.97 Å, is empty, with 3 O at 1.98 to 2.04 Å and 1 O at 2.33 Å from its middle. A site of Zn, which in the perfect crystal has 4 neighbours at a mean 1.97 Å, is empty, with 2 O at 1.91 Å and 2 O at 2.08 Å from its middle. The host's other largest moves are O by 0.35 Å.", "nearest_atoms_Å": ["Be 0.00 -0.07 -0.28", "O 0.00 0.96 0.75", "O 0.00 -0.89 -1.57", "O 1.68 -1.82 0.74", "O -1.68 -1.82 0.73", "O 1.73 1.93 -1.80", "O -1.73 1.93 -1.80", "O 0.00 -0.89 3.77"]}, "Bader_charges_and_volumes_in_r²SCAN": "Be +1.76 e and 2.0 Å³", "elastic_dipole_eV": {"r²SCAN": [-2.3, -4.3, -6.6, 0.3, 0.0, 0.0], "HSE06": [0.3, -1.9, -4.2, -0.1, 0.0, 0.0], "PBEsol": [-2.6, -4.8, -6.3, 0.5, 0.0, 0.0]}, "relaxation_volume_Å3": {"r²SCAN": -4.7, "HSE06": -2.2, "PBEsol": -5.0}, "relaxation_volume_with_the_Fermi_level_at_the_conduction_band_Å3": {"r²SCAN": -8.0, "HSE06": -7.4, "PBEsol": -8.2}}, "hop": {"largest_moves_between_its_ends": "Be by (0.0, -1.9, 2.7) Å and O by (0.0, -0.5, 0.8) Å", "barrier_eV": {"r²SCAN": 1.66, "HSE06": 1.58, "PBEsol": 1.67}, "migration_dipole_eV": {"r²SCAN": [8.8, 6.7, 5.7, 0.3, 0.0, 0.0], "HSE06": [9.6, 7.3, 6.1, -0.1, 0.0, 0.0], "PBEsol": [8.0, 5.8, 5.3, 0.5, 0.0, 0.0]}, "migration_volume_Å3": {"r²SCAN": 7.5, "HSE06": 8.4, "PBEsol": 7.0}, "slopes_of_the_barrier": {"meV_per_%_of_biaxial_strain": {"(0 0 1)": {"r²SCAN": -97, "HSE06": -111, "PBEsol": -85}}, "meV_per_%_of_strain_under_uniaxial_stress": {"[1 0 0]": {"r²SCAN": -41, "HSE06": -48, "PBEsol": -39}, "[1 1 0], [0 1 0]": {"r²SCAN": -18, "HSE06": -23, "PBEsol": -14}}}, "classical_rates_with_an_assumed_prefactor_of_1e13_per_s": {"at_400_°C": {"log10_of_hops_per_s": {"r²SCAN": 0.6, "HSE06": 1.1, "PBEsol": 0.5}, "factor_at_1_GPa_of_pressure": {"r²SCAN": 0.44, "HSE06": 0.4, "PBEsol": 0.47}, "range_of_the_methods_in_decades": 0.6}}}, "agreement_of_the_methods": "Each of the defect's volumes and slopes has 3 methods. Of the 8 that aren't close to zero, they agree on every sign, and their range is a median 17% of the largest size.", "series_in_r²SCAN": {"hydrostatic_pressure": {"volume_change_%": [-1.5, 0.0, 1.5], "pressure_GPa": [2.33, 0.0, -2.17], "lowest_form": {"mean_distance_from_Be_to_its_4_nearest_O_Å": [1.683, 1.694, 1.706], "mean_distance_from_an_empty_site_of_Zn_to_its_neighbours_Å": [2.211, 2.254, 2.295]}, "saddle": {"mean_distance_from_Be_to_its_2_nearest_O_Å": [1.488, 1.491, 1.495], "mean_distance_from_an_empty_site_of_Zn_to_its_neighbours_Å": [2.012, 2.046, 2.079]}, "barrier_eV": [1.762, 1.658, 1.551]}, "biaxial_strain_on_(0 0 1)": {"strain_%": [-2.0, -1.0, 0.0, 1.0, 2.0], "stress_GPa": [-4.6, -2.27, 0.0, 2.19, 4.27], "volume_change_per_unit_strain": 0.98, "lowest_form": {"mean_distance_from_Be_to_its_4_nearest_O_Å": [1.682, 1.688, 1.694, 1.701, 1.709], "mean_distance_from_an_empty_site_of_Zn_to_its_neighbours_Å": [2.174, 2.213, 2.254, 2.294, 2.326]}, "saddle": {"mean_distance_from_Be_to_its_2_nearest_O_Å": [1.492, 1.491, 1.491, 1.491, 1.492], "mean_distance_from_an_empty_site_of_Zn_to_its_neighbours_Å": [1.991, 2.016, 2.046, 2.079, 2.109]}, "barrier_eV": [1.822, 1.747, 1.658, 1.553, 1.433]}, "uniaxial_stress_along_[1 0 0]_unless_another_is_named": {"strain_%": [-1.0, 0.0, 1.0], "stress_GPa": [-1.21, 0.0, 1.18], "volume_change_per_unit_strain": 0.26, "lowest_form": {"direction": ["[0 1 0]", null, "[1 0 0]"], "mean_distance_from_Be_to_its_4_nearest_O_Å": [1.692, 1.694, 1.695], "mean_distance_from_an_empty_site_of_Zn_to_its_neighbours_Å": [2.244, 2.254, 2.268]}, "saddle": {"direction": ["[1 1 0]", null, "[1 0 0]"], "mean_distance_from_Be_to_its_2_nearest_O_Å": [1.491, 1.491, 1.491], "mean_distance_from_an_empty_site_of_Zn_to_its_neighbours_Å": [2.038, 2.046, 2.054]}, "barrier_eV": [1.684, 1.658, 1.637]}}, "run_times": ["r²SCAN relaxation and search for lower states of the perfect supercell, in the DFT code (140 atoms): 112 s on 8 vCPUs (AMD EPYC).", "r²SCAN relaxation and search for lower states, in the DFT code (139 atoms): 284 s on 8 vCPUs (Intel Xeon).", "r²SCAN relaxations and searches for lower states under strain of the perfect supercell, in the DFT code, 5 runs (140 atoms): 156 to 310 s each on 8 vCPUs (AMD EPYC).", "r²SCAN relaxations and searches for lower states under strain, in the DFT code (139 atoms): 1,824 s on 8 vCPUs (Intel Xeon).", "r²SCAN saddle search and search for lower states, in the DFT code (139 atoms): 491 s on 8 vCPUs (AMD EPYC).", "r²SCAN saddle searches and searches for lower states under strain, in the DFT code (139 atoms): 1,213 s on 8 vCPUs (Intel Xeon).", "HSE06 relaxation and search for lower states of the perfect supercell, in the DFT code (140 atoms): 24 s on one H200.", "HSE06 relaxation and search for lower states, in the DFT code (139 atoms): 31 s on one H100.", "HSE06 saddle search and search for lower states, in the DFT code (139 atoms): 36 s on one H100.", "PBEsol relaxation and search for lower states of the perfect supercell, in the DFT code (140 atoms): 54 s on 8 vCPUs (AMD EPYC).", "PBEsol relaxation and search for lower states, in the DFT code (139 atoms): 150 s on 8 vCPUs (Intel Xeon).", "PBEsol saddle search and search for lower states, in the DFT code (139 atoms): 126 s on 8 vCPUs (Intel Xeon)."]}